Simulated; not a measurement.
{"series": "Capture at the (+1/0) level of N_i in wurtzite GaN, alone and with a neighbouring defect", "what_changes": "the neighbour", "about": "These values are gathered from the members' own records, and the series may have further members that aren't given here. A pair of members is compared in the methods that have both. The methods disagree on it if two put it in opposite orders, each by more than any stated margin, and it's otherwise too close to tell if one is within that margin. Signs are counted likewise. A percentage is null where the mean size is within the margin. Agreement between methods doesn't show that they're right.", "quantities": [{"quantity": "the level above the valence band, in eV", "methods_and_checks": ["DFT, in supercells of 120 to 224 sites, with the screened hybrid HSE06, r²SCAN with 1/ε∞ of exact exchange (DD-r²SCAN), the middle-range hybrid HISS and plain r²SCAN. Each has its own band edges and its own curves, along the line between the two charges' minima. A small v is a vacancy. HSE06's levels passed their lab check, missing 55 measured ones, mostly in Si, Ge and GaN, by 0.13 eV on average (10% of the gap), while HISS's and r²SCAN's failed it. HSE06's differences within a host missed by 0.14 eV, nearly their own mean size, its only three in oxides were about 0.4 eV too shallow, and no gate oxide or silicon nitride was checked."], "members": [{"member": "N_i", "HSE06": 2.0, "DD-r²SCAN": 2.28, "HISS": 2.39, "r²SCAN": 1.49}, {"member": "H_i–N_i", "HSE06": 1.73, "DD-r²SCAN": 2.0, "HISS": 2.11, "r²SCAN": 1.22}, {"member": "B_Ga–N_i", "note": "Its own record has further notes.", "HSE06": 1.46, "DD-r²SCAN": 1.74, "HISS": 1.86}, {"member": "Al_Ga–N_i", "HSE06": 1.93, "DD-r²SCAN": 2.2, "HISS": 2.29, "r²SCAN": 1.41}, {"member": "Si_Ga–N_i", "HSE06": 1.8, "DD-r²SCAN": 2.08, "HISS": 2.22, "r²SCAN": 1.29}, {"member": "S_N–N_i", "note": "Its own record has further notes. At the charge +1 the two parts aren't bonded to each other, but lie on opposite sides of one Ga. At the charge 0 the two parts aren't bonded to each other, but lie on opposite sides of one Ga.", "HSE06": 2.15, "DD-r²SCAN": 2.42, "HISS": 2.54, "r²SCAN": 1.62}, {"member": "Sc_Ga–N_i", "HSE06": 1.39, "DD-r²SCAN": 1.65, "HISS": 1.75, "r²SCAN": 0.88}, {"member": "Mn_Ga–N_i", "note": "Its own record has further notes.", "HSE06": 1.03, "DD-r²SCAN": 1.18, "HISS": 1.06, "r²SCAN": 0.91}, {"member": "Fe_Ga–N_i", "note": "Its own record has further notes.", "HSE06": 1.56, "DD-r²SCAN": 1.85, "HISS": 1.97, "r²SCAN": 0.96}, {"member": "Ge_Ga–N_i", "note": "Its own record has further notes.", "HSE06": 1.81, "DD-r²SCAN": 2.07, "HISS": 2.21, "r²SCAN": 1.29}, {"member": "In_Ga–N_i", "HSE06": 1.77, "DD-r²SCAN": 2.03, "HISS": 2.14, "r²SCAN": 1.25}, {"member": "Sn_Ga–N_i", "HSE06": 2.03, "DD-r²SCAN": 2.29, "HISS": 2.43, "r²SCAN": 1.5}]}, {"quantity": "the mean of the two charges' relaxation energies, in eV"}, {"quantity": "the classical barrier to capturing an electron, in eV, where the level is in the gap and the curves give one under 2.5", "methods_and_checks": ["DFT, in supercells of 120 to 224 sites, with the screened hybrid HSE06, r²SCAN with 1/ε∞ of exact exchange (DD-r²SCAN), the middle-range hybrid HISS and plain r²SCAN. Each has its own band edges and its own curves, along the line between the two charges' minima. A small v is a vacancy. These missed their lab check: half of 16 in HSE06 were 0.12 to 2.3 eV where the measured activation energy is under 0.09, so a high one doesn't show that the real capture is slow."], "members": [{"member": "N_i", "note": "HSE06's and r²SCAN's rest on an extended curve.", "HSE06": 0.04, "r²SCAN": 0.0}, {"member": "H_i–N_i", "r²SCAN": 0.07}, {"member": "B_Ga–N_i", "note": "Its own record has further notes. HSE06's is not found, as the level stops moving."}, {"member": "Al_Ga–N_i", "HSE06": 0.07, "r²SCAN": 0.02}, {"member": "Si_Ga–N_i", "r²SCAN": 0.07}, {"member": "S_N–N_i", "note": "Its own record has further notes. At the charge +1 the two parts aren't bonded to each other, but lie on opposite sides of one Ga. At the charge 0 the two parts aren't bonded to each other, but lie on opposite sides of one Ga.", "HSE06": 0.04, "r²SCAN": 0.0}, {"member": "Sc_Ga–N_i", "note": "HSE06's, DD-r²SCAN's, HISS's and r²SCAN's rest on an extended curve.", "HSE06": 0.06, "DD-r²SCAN": 0.09, "r²SCAN": 0.03}, {"member": "Mn_Ga–N_i", "note": "Its own record has further notes. r²SCAN's rests on an extended curve."}, {"member": "Fe_Ga–N_i", "note": "Its own record has further notes. HISS's rests on an extended curve."}, {"member": "Ge_Ga–N_i", "note": "Its own record has further notes.", "r²SCAN": 0.05}, {"member": "In_Ga–N_i", "HSE06": 0.08, "r²SCAN": 0.02}, {"member": "Sn_Ga–N_i", "HSE06": 0.07, "r²SCAN": 0.01}]}, {"quantity": "the classical barrier to capturing a hole, in eV, where the level is in the gap and the curves give one under 2.5", "methods_and_checks": ["DFT, in supercells of 120 to 224 sites, with the screened hybrid HSE06, r²SCAN with 1/ε∞ of exact exchange (DD-r²SCAN), the middle-range hybrid HISS and plain r²SCAN. Each has its own band edges and its own curves, along the line between the two charges' minima. A small v is a vacancy. These missed their lab check: half of 16 in HSE06 were 0.12 to 2.3 eV where the measured activation energy is under 0.09, so a high one doesn't show that the real capture is slow."], "members": [{"member": "N_i", "note": "HSE06's, DD-r²SCAN's and r²SCAN's rest on an extended curve.", "r²SCAN": 0.08}, {"member": "H_i–N_i", "note": "DD-r²SCAN's and r²SCAN's rest on an extended curve.", "r²SCAN": 0.03}, {"member": "B_Ga–N_i", "note": "Its own record has further notes. HSE06's, DD-r²SCAN's, HISS's and r²SCAN's rest on an extended curve.", "HSE06": 0.02, "DD-r²SCAN": 0.09, "HISS": 0.07, "r²SCAN": 0.01}, {"member": "Al_Ga–N_i"}, {"member": "Si_Ga–N_i", "note": "HSE06's, DD-r²SCAN's and r²SCAN's rest on an extended curve.", "r²SCAN": 0.08}, {"member": "S_N–N_i", "note": "Its own record has further notes. At the charge +1 the two parts aren't bonded to each other, but lie on opposite sides of one Ga. At the charge 0 the two parts aren't bonded to each other, but lie on opposite sides of one Ga."}, {"member": "Sc_Ga–N_i", "note": "HSE06's and r²SCAN's rest on an extended curve.", "HSE06": 0.06, "r²SCAN": 0.0}, {"member": "Mn_Ga–N_i", "note": "Its own record has further notes.", "r²SCAN": 0.09}, {"member": "Fe_Ga–N_i", "note": "Its own record has further notes."}, {"member": "Ge_Ga–N_i", "note": "Its own record has further notes. HSE06's, DD-r²SCAN's, HISS's and r²SCAN's rest on an extended curve.", "r²SCAN": 0.09}, {"member": "In_Ga–N_i", "note": "HSE06's and DD-r²SCAN's rest on an extended curve.", "r²SCAN": 0.08}, {"member": "Sn_Ga–N_i", "note": "r²SCAN's rests on an extended curve."}]}]}